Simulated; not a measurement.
{"material": "amorphous Hf₀.₉Pr₀.₁O₁.₉₅ on GaN", "family": "amorphous insulators on GaN and silicon carbide", "design": {"channel": "GaN", "host": "Hf", "guest": "Pr", "share": 0.1, "nitrogen": 0}, "what": "one periodic stack of partly crystallised Hf₀.₉Pr₀.₁O₁.₉₅ and GaN(0001), with two interfaces", "formula": "Ga120Hf32Pr4H18N120O79", "method": "Quenched from the melt with the learned potential PET-MAD, and partly relaxed in r²SCAN (our DFT code) with the channel's inner planes held. The barriers use this stack's line-up, HSE06 edges for the channel, and dielectric-dependent PBE0 edges for the vibrating glass. The channel is two mirrored halves, whose backs are capped with hydrogen and face each other across a gap.", "check_against_measurements": {"summary": "Barriers for holes were compared with 18 photoemission values from three groups, mostly of simple oxides on GaN. A change of insulator within one group's values was 0.63 eV off, against 1.03 eV for predicting no change, but among the metal oxides alone it was hardly better than predicting no change. Barriers for electrons failed the same check (1.6 eV off, no better than no change), and oxynitrides, the interface's own dipole and the other properties are unchecked.", "properties": {"barrier for holes": {"bar": "missed, with an error in a change of 0.63 eV, where 0.5 was allowed and predicting no change gives 1.03", "least_change_taken_as_resolved": "0.65 eV"}}, "failed": {"barrier for electrons": "an error in a change of 1.63 eV, against a bar of 0.50 and 1.60 for predicting no change"}}, "known_limit": "Against 12 measured cases on GaN and SiC, ten of this method's conduction edges were within about 0.8 eV, as often high as low. MgO's was about 3 eV too low, and that of an oxide of Al and Ti 1.5 eV too high. So a change in the barrier for electrons between insulators was no better than predicting none. Where our DFT code holds a lanthanide's 4f shell in the core, it uses pslibrary's PAW files with an added f projector. That projector was set by agreement with VASP, so a repeat in VASP isn't wholly independent.", "caveats": ["The learned potential treated Pr as La. DFT has Pr with its 4f shell in the core, so the edges leave out any 4f levels.", "By our own rule, a cell is partly crystallised if its cations' strongest Bragg peak is over half a perfect crystal's. Glassy ones have 0.15 to 0.4 of it, and some lie between.", "The hybrid's gaps of these glasses can miss those of real films by about 2 eV either way. Silica's is 9.9 eV against a measured 8.9 (Afanas'ev and Stesmans, 2000), and MgO's barriers on GaN are 2.3 eV for holes and 0.1 for electrons, against a measured 1.2 and 2.8 (Supardan and colleagues, 2019)."], "against_photoemission": "This very pair wasn't compared. In the check's HfO₂ on GaN, the barrier for holes is 0.31 eV above the median of 2 series of measurements (whose values span 1.3 eV). This design may miss by another amount.", "quench_ps": 13.8, "partly_crystallised": true, "strongest_bragg_peak_of_the_cations": 0.626, "barriers_ev": {"electrons": 2.502, "holes": 0.332}, "r2scan_gap_at_one_k_point_ev": 1.977, "largest_force_left_ev_angstrom": 0.048, "structure_from_learned_potential": {"lattice_angstrom": [[9.567, 5.524, 0.0], [-9.567, 5.524, 0.0], [0.0, 0.0, 46.285]], "sites_fractional": [["Ga", 0.9991, 0.5027, 0.5991], ["Ga", 0.1653, 0.8366, 0.608], ["Ga", 0.9978, 0.0096, 0.6076], ["Ga", 0.169, 0.3385, 0.6048], ["Ga", 0.3307, 0.6683, 0.6025], ["Ga", 0.328, 0.1704, 0.606], ["Ga", 0.5019, 0.5035, 0.6043], ["Ga", 0.6639, 0.84, 0.6054], ["Ga", 0.4899, 0.9951, 0.6094], ["Ga", 0.6499, 0.3193, 0.6089], ["Ga", 0.831, 0.67, 0.5994], ["Ga", 0.8268, 0.1702, 0.608], ["N", 0.1623, 0.6705, 0.5908], ["N", 0.3276, 0.0016, 0.5927], ["N", 0.1624, 0.1696, 0.5916], ["N", 0.3341, 0.5026, 0.5905], ["N", 0.4957, 0.8359, 0.5915], ["N", 0.4979, 0.3348, 0.592], ["N", 0.6678, 0.6736, 0.591], ["N", 0.8338, 0.008, 0.5922], ["N", 0.6584, 0.1608, 0.5929], ["N", 0.8253, 0.4961, 0.5952], ["N", 0.9984, 0.8392, 0.5936], ["N", 0.998, 0.3352, 0.5926], ["Ga", 0.1678, 0.669, 0.5487], ["Ga", 0.3338, 0.0006, 0.5508], ["Ga", 0.1664, 0.1665, 0.5499], ["Ga", 0.3334, 0.4999, 0.5491], ["Ga", 0.5003, 0.8353, 0.5498], ["Ga", 0.4994, 0.3326, 0.5501], ["Ga", 0.665, 0.668, 0.5488], ["Ga", 0.8341, 0.0015, 0.5504], ["Ga", 0.665, 0.1645, 0.551], ["Ga", 0.8303, 0.4975, 0.5491], ["Ga", 0.0026, 0.8369, 0.55], ["Ga", 0.9994, 0.3308, 0.5495], ["N", 0.0, 0.5, 0.5363], ["N", 0.1667, 0.8333, 0.5363], ["N", 0.0, 0.0, 0.5363], ["N", 0.1667, 0.3333, 0.5363], ["N", 0.3333, 0.6667, 0.5363], ["N", 0.3333, 0.1667, 0.5363], ["N", 0.5, 0.5, 0.5363], ["N", 0.6667, 0.8333, 0.5363], ["N", 0.5, 0.0, 0.5363], ["N", 0.6667, 0.3333, 0.5363], ["N", 0.8333, 0.6667, 0.5363], ["N", 0.8333, 0.1667, 0.5363], ["Ga", 0.0, 0.5, 0.494], ["Ga", 0.1667, 0.8333, 0.494], ["Ga", 0.0, 0.0, 0.494], ["Ga", 0.1667, 0.3333, 0.494], ["Ga", 0.3333, 0.6667, 0.494], ["Ga", 0.3333, 0.1667, 0.494], ["Ga", 0.5, 0.5, 0.494], ["Ga", 0.6667, 0.8333, 0.494], ["Ga", 0.5, 0.0, 0.494], ["Ga", 0.6667, 0.3333, 0.494], ["Ga", 0.8333, 0.6667, 0.494], ["Ga", 0.8333, 0.1667, 0.494], ["N", 0.1667, 0.6667, 0.4801], ["N", 0.3333, 1.0, 0.4801], ["N", 0.1667, 0.1667, 0.4801], ["N", 0.3333, 0.5, 0.4801], ["N", 0.5, 0.8333, 0.4801], ["N", 0.5, 0.3333, 0.4801], ["N", 0.6667, 0.6667, 0.4801], ["N", 0.8333, 1.0, 0.4801], ["N", 0.6667, 0.1667, 0.4801], ["N", 0.8333, 0.5, 0.4801], ["N", 0.0, 0.8333, 0.4801], ["N", 1.0, 0.3333, 0.4801], ["Ga", 0.1667, 0.6667, 0.4379], ["Ga", 0.3333, 1.0, 0.4379], ["Ga", 0.1667, 0.1667, 0.4379], ["Ga", 0.3333, 0.5, 0.4379], ["Ga", 0.5, 0.8333, 0.4379], ["Ga", 0.5, 0.3333, 0.4379], ["Ga", 0.6667, 0.6667, 0.4379], ["Ga", 0.8333, 1.0, 0.4379], ["Ga", 0.6667, 0.1667, 0.4379], ["Ga", 0.8333, 0.5, 0.4379], ["Ga", 0.0, 0.8333, 0.4379], ["Ga", 1.0, 0.3333, 0.4379], ["N", 0.0, 0.5, 0.424], ["N", 0.1667, 0.8333, 0.424], ["N", 0.0, 0.0, 0.424], ["N", 0.1667, 0.3333, 0.424], ["N", 0.3333, 0.6667, 0.424], ["N", 0.3333, 0.1667, 0.424], ["N", 0.5, 0.5, 0.424], ["N", 0.6667, 0.8333, 0.424], ["N", 0.5, 0.0, 0.424], ["N", 0.6667, 0.3333, 0.424], ["N", 0.8333, 0.6667, 0.424], ["N", 0.8333, 0.1667, 0.424], ["Ga", 0.0, 0.5, 0.3817], ["Ga", 0.1667, 0.8333, 0.3817], ["Ga", 0.0, 0.0, 0.3817], ["Ga", 0.1667, 0.3333, 0.3817], ["Ga", 0.3333, 0.6667, 0.3817], ["Ga", 0.3333, 0.1667, 0.3817], ["Ga", 0.5, 0.5, 0.3817], ["Ga", 0.6667, 0.8333, 0.3817], ["Ga", 0.5, 0.0, 0.3817], ["Ga", 0.6667, 0.3333, 0.3817], ["Ga", 0.8333, 0.6667, 0.3817], ["Ga", 0.8333, 0.1667, 0.3817], ["N", 0.1667, 0.6667, 0.3679], ["N", 0.3333, 1.0, 0.3679], ["N", 0.1667, 0.1667, 0.3679], ["N", 0.3333, 0.5, 0.3679], ["N", 0.5, 0.8333, 0.3679], ["N", 0.5, 0.3333, 0.3679], ["N", 0.6667, 0.6667, 0.3679], ["N", 0.8333, 1.0, 0.3679], ["N", 0.6667, 0.1667, 0.3679], ["N", 0.8333, 0.5, 0.3679], ["N", 0.0, 0.8333, 0.3679], ["N", 1.0, 0.3333, 0.3679], ["H", 0.3333, 1.0, 0.3459], ["H", 0.1667, 0.1667, 0.3459], ["H", 0.3333, 0.5, 0.3459], ["H", 0.5, 0.8333, 0.3459], ["H", 0.6667, 0.6667, 0.3459], ["H", 0.6667, 0.1667, 0.3459], ["H", 0.8333, 0.5, 0.3459], ["H", 0.0, 0.8333, 0.3459], ["H", 1.0, 0.3333, 0.3459], ["Ga", 0.0009, 0.496, 0.0013], ["Ga", 0.1675, 0.829, 0.0012], ["Ga", 0.0023, 0.9972, 0.0], ["Ga", 0.1691, 0.3297, 0.0012], ["Ga", 0.3352, 0.6647, 0.0001], ["Ga", 0.3335, 0.1609, 0.0011], ["Ga", 0.5017, 0.4939, 0.0008], ["Ga", 0.6674, 0.8298, 0.9998], ["Ga", 0.4996, 0.993, 0.9993], ["Ga", 0.6694, 0.325, 0.9978], ["Ga", 0.8323, 0.6608, 0.9999], ["Ga", 0.836, 0.1666, 0.0006], ["N", 0.1672, 0.6634, 0.0144], ["N", 0.3336, 0.9953, 0.0141], ["N", 0.1672, 0.1628, 0.0144], ["N", 0.3368, 0.4981, 0.0139], ["N", 0.5017, 0.8285, 0.0141], ["N", 0.5033, 0.3264, 0.0135], ["N", 0.6671, 0.6626, 0.0134], ["N", 0.8357, 0.9984, 0.0136], ["N", 0.6662, 0.1608, 0.0132], ["N", 0.8321, 0.4933, 0.0136], ["N", 0.9986, 0.8287, 0.0135], ["N", 0.0028, 0.3312, 0.0143], ["Ga", 0.167, 0.6663, 0.0564], ["Ga", 0.3338, 0.9995, 0.0562], ["Ga", 0.1666, 0.1661, 0.0564], ["Ga", 0.3341, 0.5003, 0.0562], ["Ga", 0.5004, 0.8329, 0.056], ["Ga", 0.501, 0.3323, 0.0559], ["Ga", 0.6669, 0.6665, 0.0559], ["Ga", 0.8337, 0.9998, 0.0559], ["Ga", 0.6663, 0.1661, 0.0557], ["Ga", 0.8327, 0.4987, 0.0559], ["Ga", 0.9996, 0.8327, 0.056], ["Ga", 0.0004, 0.3331, 0.0564], ["N", 0.0, 0.5, 0.0699], ["N", 0.1667, 0.8333, 0.0699], ["N", 0.0, 0.0, 0.0699], ["N", 0.1667, 0.3333, 0.0699], ["N", 0.3333, 0.6667, 0.0699], ["N", 0.3333, 0.1667, 0.0699], ["N", 0.5, 0.5, 0.0699], ["N", 0.6667, 0.8333, 0.0699], ["N", 0.5, 0.0, 0.0699], ["N", 0.6667, 0.3333, 0.0699], ["N", 0.8333, 0.6667, 0.0699], ["N", 0.8333, 0.1667, 0.0699], ["Ga", 0.0, 0.5, 0.1122], ["Ga", 0.1667, 0.8333, 0.1122], ["Ga", 0.0, 0.0, 0.1122], ["Ga", 0.1667, 0.3333, 0.1122], ["Ga", 0.3333, 0.6667, 0.1122], ["Ga", 0.3333, 0.1667, 0.1122], ["Ga", 0.5, 0.5, 0.1122], ["Ga", 0.6667, 0.8333, 0.1122], ["Ga", 0.5, 0.0, 0.1122], ["Ga", 0.6667, 0.3333, 0.1122], ["Ga", 0.8333, 0.6667, 0.1122], ["Ga", 0.8333, 0.1667, 0.1122], ["N", 0.1667, 0.6667, 0.1261], ["N", 0.3333, 1.0, 0.1261], ["N", 0.1667, 0.1667, 0.1261], ["N", 0.3333, 0.5, 0.1261], ["N", 0.5, 0.8333, 0.1261], ["N", 0.5, 0.3333, 0.1261], ["N", 0.6667, 0.6667, 0.1261], ["N", 0.8333, 1.0, 0.1261], ["N", 0.6667, 0.1667, 0.1261], ["N", 0.8333, 0.5, 0.1261], ["N", 0.0, 0.8333, 0.1261], ["N", 1.0, 0.3333, 0.1261], ["Ga", 0.1667, 0.6667, 0.1683], ["Ga", 0.3333, 1.0, 0.1683], ["Ga", 0.1667, 0.1667, 0.1683], ["Ga", 0.3333, 0.5, 0.1683], ["Ga", 0.5, 0.8333, 0.1683], ["Ga", 0.5, 0.3333, 0.1683], ["Ga", 0.6667, 0.6667, 0.1683], ["Ga", 0.8333, 1.0, 0.1683], ["Ga", 0.6667, 0.1667, 0.1683], ["Ga", 0.8333, 0.5, 0.1683], ["Ga", 0.0, 0.8333, 0.1683], ["Ga", 1.0, 0.3333, 0.1683], ["N", 0.0, 0.5, 0.1822], ["N", 0.1667, 0.8333, 0.1822], ["N", 0.0, 0.0, 0.1822], ["N", 0.1667, 0.3333, 0.1822], ["N", 0.3333, 0.6667, 0.1822], ["N", 0.3333, 0.1667, 0.1822], ["N", 0.5, 0.5, 0.1822], ["N", 0.6667, 0.8333, 0.1822], ["N", 0.5, 0.0, 0.1822], ["N", 0.6667, 0.3333, 0.1822], ["N", 0.8333, 0.6667, 0.1822], ["N", 0.8333, 0.1667, 0.1822], ["Ga", 0.0, 0.5, 0.2245], ["Ga", 0.1667, 0.8333, 0.2245], ["Ga", 0.0, 0.0, 0.2245], ["Ga", 0.1667, 0.3333, 0.2245], ["Ga", 0.3333, 0.6667, 0.2245], ["Ga", 0.3333, 0.1667, 0.2245], ["Ga", 0.5, 0.5, 0.2245], ["Ga", 0.6667, 0.8333, 0.2245], ["Ga", 0.5, 0.0, 0.2245], ["Ga", 0.6667, 0.3333, 0.2245], ["Ga", 0.8333, 0.6667, 0.2245], ["Ga", 0.8333, 0.1667, 0.2245], ["N", 0.1667, 0.6667, 0.2383], ["N", 0.3333, 1.0, 0.2383], ["N", 0.1667, 0.1667, 0.2383], ["N", 0.3333, 0.5, 0.2383], ["N", 0.5, 0.8333, 0.2383], ["N", 0.5, 0.3333, 0.2383], ["N", 0.6667, 0.6667, 0.2383], ["N", 0.8333, 1.0, 0.2383], ["N", 0.6667, 0.1667, 0.2383], ["N", 0.8333, 0.5, 0.2383], ["N", 0.0, 0.8333, 0.2383], ["N", 1.0, 0.3333, 0.2383], ["H", 0.3333, 1.0, 0.2603], ["H", 0.1667, 0.1667, 0.2603], ["H", 0.3333, 0.5, 0.2603], ["H", 0.5, 0.8333, 0.2603], ["H", 0.6667, 0.6667, 0.2603], ["H", 0.6667, 0.1667, 0.2603], ["H", 0.8333, 0.5, 0.2603], ["H", 0.0, 0.8333, 0.2603], ["H", 1.0, 0.3333, 0.2603], ["Hf", 0.3703, 0.53, 0.6632], ["O", 0.8284, 0.9679, 0.7469], ["O", 0.9733, 0.2526, 0.7661], ["O", 0.2165, 0.085, 0.6942], ["Hf", 0.6634, 0.4707, 0.9351], ["O", 0.5905, 0.5739, 0.7133], ["Pr", 0.8466, 0.0447, 0.7988], ["Hf", 0.8293, 0.7611, 0.8865], ["Hf", 0.9226, 0.539, 0.7214], ["O", 0.4289, 0.9611, 0.6475], ["O", 0.1557, 0.8239, 0.9605], ["O", 0.3068, 0.3874, 0.6958], ["O", 0.1979, 0.3609, 0.6442], ["O", 0.3735, 0.6604, 0.6953], ["O", 0.0626, 0.491, 0.859], ["O", 0.7191, 0.0709, 0.9143], ["Hf", 0.7323, 0.2668, 0.6801], ["O", 0.5268, 0.9753, 0.856], ["O", 0.0183, 0.7575, 0.8047], ["O", 0.4793, 0.9644, 0.9608], ["O", 0.0035, 0.3322, 0.9126], ["O", 0.4269, 0.4037, 0.7525], ["O", 0.2354, 0.0879, 0.8547], ["O", 0.9979, 0.0359, 0.6475], ["O", 0.2329, 0.8465, 0.8408], ["O", 0.5013, 0.2229, 0.8217], ["Hf", 0.054, 0.655, 0.8399], ["O", 0.5837, 0.823, 0.8113], ["Hf", 0.4015, 0.8276, 0.8259], ["O", 0.8474, 0.1139, 0.855], ["O", 0.8279, 0.6309, 0.9601], ["O", 0.3091, 0.9203, 0.6973], ["O", 0.3082, 0.1507, 0.9612], ["Hf", 0.8479, 0.1519, 0.7323], ["Hf", 0.1522, 0.9717, 0.8189], ["O", 0.751, 0.1963, 0.8128], ["Hf", 0.2715, 0.759, 0.6747], ["O", 0.7752, 0.7379, 0.778], ["Hf", 0.3941, 0.0945, 0.6736], ["O", 0.0047, 0.9996, 0.9592], ["O", 0.1914, 0.1558, 0.9119], ["Hf", 0.6801, 0.9643, 0.8771], ["O", 0.378, 0.481, 0.8062], ["Hf", 0.2399, 0.4827, 0.8378], ["O", 0.2112, 0.6221, 0.8103], ["O", 0.8406, 0.4906, 0.9146], ["O", 0.4984, 0.7961, 0.9056], ["Hf", 0.8355, 0.59, 0.7884], ["O", 0.6916, 0.8449, 0.9604], ["O", 0.6698, 0.7777, 0.866], ["Hf", 0.0789, 0.4504, 0.7803], ["Hf", 0.1578, 0.2063, 0.6753], ["Hf", 0.3899, 0.5426, 0.7306], ["O", 0.3225, 0.4123, 0.8662], ["Hf", 0.3693, 0.8293, 0.9319], ["O", 0.5243, 0.5378, 0.6426], ["Hf", 0.8113, 0.2827, 0.9237], ["O", 0.8319, 0.1987, 0.6474], ["O", 0.8131, 0.8566, 0.693], ["O", 0.6555, 0.6093, 0.9049], ["O", 0.7077, 0.0795, 0.6959], ["O", 0.0013, 0.8152, 0.914], ["Hf", 0.4754, 0.6173, 0.8866], ["O", 0.6092, 0.2606, 0.6463], ["Hf", 0.3372, 0.3191, 0.9358], ["Hf", 0.5787, 0.1392, 0.7883], ["O", 0.2236, 0.5099, 0.7518], ["Hf", 0.869, 0.3131, 0.846], ["O", 0.2415, 0.1342, 0.7932], ["O", 0.8908, 0.3417, 0.7122], ["O", 0.305, 0.6487, 0.6415], ["O", 0.4955, 0.3245, 0.9116], ["O", 0.9853, 0.5462, 0.7636], ["Hf", 0.8357, 0.0038, 0.9413], ["O", 0.5084, 0.4607, 0.9613], ["O", 0.3832, 0.6705, 0.8552], ["O", 0.5429, 0.7029, 0.7538], ["O", 0.6709, 0.8784, 0.6429], ["O", 0.8913, 0.4813, 0.8184], ["O", 0.1915, 0.3446, 0.9614], ["O", 0.9176, 0.6932, 0.8601], ["O", 0.99, 0.9935, 0.8284], ["Pr", 0.0334, 0.8556, 0.6874], ["O", 0.7406, 0.2717, 0.88], ["Hf", 0.1704, 0.9879, 0.9342], ["O", 0.4208, 0.9513, 0.7939], ["Hf", 0.5716, 0.6549, 0.7938], ["O", 0.3181, 0.9675, 0.912], ["O", 0.6316, 0.506, 0.8032], ["Hf", 0.8093, 0.0097, 0.6699], ["O", 0.1691, 0.6562, 0.9161], ["O", 0.0576, 0.322, 0.8205], ["O", 0.3068, 0.1721, 0.645], ["O", 0.1383, 0.7986, 0.6463], ["O", 0.911, 0.7265, 0.7265], ["Hf", 0.0, 0.6521, 0.9357], ["Hf", 0.7503, 0.7666, 0.7328], ["O", 0.5416, 0.2178, 0.7016], ["Pr", 0.082, 0.1581, 0.8688], ["O", 0.6875, 0.1104, 0.7577], ["Hf", 0.1639, 0.4842, 0.9361], ["O", 0.7564, 0.4567, 0.6941], ["O", 0.0842, 0.652, 0.6945], ["O", 0.985, 0.1525, 0.697], ["O", 0.6881, 0.3193, 0.9567], ["O", 0.5189, 0.2492, 0.7637], ["O", 0.747, 0.4849, 0.7506], ["O", 0.3147, 0.6618, 0.9605], ["Hf", 0.5782, 0.3899, 0.7271], ["O", 0.8512, 0.1756, 0.9605], ["Hf", 0.4251, 0.3136, 0.7939], ["Pr", 0.4547, 0.1478, 0.8716], ["O", 0.3398, 0.496, 0.918], ["O", 0.8717, 0.9592, 0.8993], ["O", 0.0095, 0.4961, 0.9607]]}, "structure_after_r2scan": {"lattice_angstrom": [[9.567, 5.524, 0.0], [-9.567, 5.524, 0.0], [0.0, 0.0, 46.285]], "sites_fractional": [["Ga", 0.9997, 0.5026, 0.6002], ["Ga", 0.1645, 0.8354, 0.6086], ["Ga", 0.9978, 0.0086, 0.608], ["Ga", 0.1692, 0.338, 0.6053], ["Ga", 0.3305, 0.6674, 0.6031], ["Ga", 0.3278, 0.1691, 0.6065], ["Ga", 0.5019, 0.5027, 0.6049], ["Ga", 0.6639, 0.8392, 0.606], ["Ga", 0.4896, 0.9942, 0.6098], ["Ga", 0.6495, 0.3176, 0.6094], ["Ga", 0.8307, 0.6692, 0.6002], ["Ga", 0.827, 0.1695, 0.6086], ["N", 0.1625, 0.6702, 0.5911], ["N", 0.3274, 0.0007, 0.5929], ["N", 0.1626, 0.169, 0.5918], ["N", 0.3342, 0.502, 0.5906], ["N", 0.4957, 0.8351, 0.5919], ["N", 0.4978, 0.334, 0.5923], ["N", 0.6674, 0.6727, 0.5913], ["N", 0.8338, 0.0072, 0.5925], ["N", 0.6587, 0.1601, 0.5931], ["N", 0.8253, 0.4953, 0.595], ["N", 0.998, 0.8383, 0.5936], ["N", 0.9982, 0.3349, 0.5928], ["Ga", 0.1677, 0.669, 0.5491], ["Ga", 0.3337, 0.0005, 0.5511], ["Ga", 0.1665, 0.1666, 0.5503], ["Ga", 0.3334, 0.4999, 0.5494], ["Ga", 0.5002, 0.8353, 0.5503], ["Ga", 0.4994, 0.3326, 0.5505], ["Ga", 0.665, 0.6679, 0.5492], ["Ga", 0.8341, 0.0016, 0.5508], ["Ga", 0.6649, 0.1642, 0.5512], ["Ga", 0.8302, 0.4973, 0.5496], ["Ga", 0.0024, 0.8368, 0.5504], ["Ga", 0.9995, 0.3309, 0.5499], ["N", 0.0, 0.5, 0.5363], ["N", 0.1667, 0.8333, 0.5363], ["N", 0.0, 0.0, 0.5363], ["N", 0.1667, 0.3333, 0.5363], ["N", 0.3333, 0.6667, 0.5363], ["N", 0.3333, 0.1667, 0.5363], ["N", 0.5, 0.5, 0.5363], ["N", 0.6667, 0.8333, 0.5363], ["N", 0.5, 0.0, 0.5363], ["N", 0.6667, 0.3333, 0.5363], ["N", 0.8333, 0.6667, 0.5363], ["N", 0.8333, 0.1667, 0.5363], ["Ga", 0.0, 0.5, 0.494], ["Ga", 0.1667, 0.8333, 0.494], ["Ga", 0.0, 0.0, 0.494], ["Ga", 0.1667, 0.3333, 0.494], ["Ga", 0.3333, 0.6667, 0.494], ["Ga", 0.3333, 0.1667, 0.494], ["Ga", 0.5, 0.5, 0.494], ["Ga", 0.6667, 0.8333, 0.494], ["Ga", 0.5, 0.0, 0.494], ["Ga", 0.6667, 0.3333, 0.494], ["Ga", 0.8333, 0.6667, 0.494], ["Ga", 0.8333, 0.1667, 0.494], ["N", 0.1667, 0.6667, 0.4801], ["N", 0.3333, 1.0, 0.4801], ["N", 0.1667, 0.1667, 0.4801], ["N", 0.3333, 0.5, 0.4801], ["N", 0.5, 0.8333, 0.4801], ["N", 0.5, 0.3333, 0.4801], ["N", 0.6667, 0.6667, 0.4801], ["N", 0.8333, 1.0, 0.4801], ["N", 0.6667, 0.1667, 0.4801], ["N", 0.8333, 0.5, 0.4801], ["N", 0.0, 0.8333, 0.4801], ["N", 1.0, 0.3333, 0.4801], ["Ga", 0.1667, 0.6667, 0.4379], ["Ga", 0.3333, 1.0, 0.4379], ["Ga", 0.1667, 0.1667, 0.4379], ["Ga", 0.3333, 0.5, 0.4379], ["Ga", 0.5, 0.8333, 0.4379], ["Ga", 0.5, 0.3333, 0.4379], ["Ga", 0.6667, 0.6667, 0.4379], ["Ga", 0.8333, 1.0, 0.4379], ["Ga", 0.6667, 0.1667, 0.4379], ["Ga", 0.8333, 0.5, 0.4379], ["Ga", 0.0, 0.8333, 0.4379], ["Ga", 1.0, 0.3333, 0.4379], ["N", 0.0, 0.5, 0.424], ["N", 0.1667, 0.8333, 0.424], ["N", 0.0, 0.0, 0.424], ["N", 0.1667, 0.3333, 0.424], ["N", 0.3333, 0.6667, 0.424], ["N", 0.3333, 0.1667, 0.424], ["N", 0.5, 0.5, 0.424], ["N", 0.6667, 0.8333, 0.424], ["N", 0.5, 0.0, 0.424], ["N", 0.6667, 0.3333, 0.424], ["N", 0.8333, 0.6667, 0.424], ["N", 0.8333, 0.1667, 0.424], ["Ga", 0.0, 0.5, 0.3817], ["Ga", 0.1667, 0.8333, 0.3817], ["Ga", 0.0, 0.0, 0.3817], ["Ga", 0.1667, 0.3333, 0.3817], ["Ga", 0.3333, 0.6667, 0.3817], ["Ga", 0.3333, 0.1667, 0.3817], ["Ga", 0.5, 0.5, 0.3817], ["Ga", 0.6667, 0.8333, 0.3817], ["Ga", 0.5, 0.0, 0.3817], ["Ga", 0.6667, 0.3333, 0.3817], ["Ga", 0.8333, 0.6667, 0.3817], ["Ga", 0.8333, 0.1667, 0.3817], ["N", 0.1667, 0.6667, 0.3679], ["N", 0.3333, 1.0, 0.3679], ["N", 0.1667, 0.1667, 0.3679], ["N", 0.3333, 0.5, 0.3679], ["N", 0.5, 0.8333, 0.3679], ["N", 0.5, 0.3333, 0.3679], ["N", 0.6667, 0.6667, 0.3679], ["N", 0.8333, 1.0, 0.3679], ["N", 0.6667, 0.1667, 0.3679], ["N", 0.8333, 0.5, 0.3679], ["N", 0.0, 0.8333, 0.3679], ["N", 1.0, 0.3333, 0.3679], ["H", 0.3333, 1.0, 0.3459], ["H", 0.1667, 0.1667, 0.3459], ["H", 0.3333, 0.5, 0.3459], ["H", 0.5, 0.8333, 0.3459], ["H", 0.6667, 0.6667, 0.3459], ["H", 0.6667, 0.1667, 0.3459], ["H", 0.8333, 0.5, 0.3459], ["H", 0.0, 0.8333, 0.3459], ["H", 1.0, 0.3333, 0.3459], ["Ga", 0.0031, 0.4986, 0.0009], ["Ga", 0.1695, 0.8316, 0.001], ["Ga", 0.0038, 0.9997, 0.0005], ["Ga", 0.1713, 0.3328, 0.0007], ["Ga", 0.3368, 0.6668, 0.0], ["Ga", 0.3352, 0.1641, 0.0008], ["Ga", 0.5033, 0.4962, 0.0004], ["Ga", 0.6691, 0.8322, 0.9999], ["Ga", 0.5017, 0.9965, 0.0001], ["Ga", 0.6711, 0.3278, 0.9978], ["Ga", 0.8343, 0.6628, 0.9999], ["Ga", 0.838, 0.1691, 0.0011], ["N", 0.1691, 0.6658, 0.0144], ["N", 0.3348, 0.9982, 0.0143], ["N", 0.1692, 0.1663, 0.0144], ["N", 0.3389, 0.5005, 0.0138], ["N", 0.5032, 0.8308, 0.0142], ["N", 0.505, 0.3291, 0.0135], ["N", 0.6689, 0.6646, 0.0134], ["N", 0.8371, 0.0006, 0.0141], ["N", 0.6685, 0.1641, 0.0136], ["N", 0.8343, 0.4954, 0.0137], ["N", 0.0008, 0.8308, 0.0136], ["N", 0.0057, 0.3344, 0.0144], ["Ga", 0.1671, 0.6666, 0.0562], ["Ga", 0.3336, 0.9999, 0.0561], ["Ga", 0.1669, 0.1667, 0.0562], ["Ga", 0.3343, 0.5005, 0.0559], ["Ga", 0.5004, 0.8329, 0.0559], ["Ga", 0.5012, 0.3326, 0.0557], ["Ga", 0.6669, 0.6666, 0.0557], ["Ga", 0.8337, 0.0001, 0.056], ["Ga", 0.6666, 0.1667, 0.0558], ["Ga", 0.8329, 0.4989, 0.0557], ["Ga", 0.9998, 0.8329, 0.0559], ["Ga", 0.001, 0.3337, 0.0563], ["N", 0.0, 0.5, 0.0699], ["N", 0.1667, 0.8333, 0.0699], ["N", 0.0, 0.0, 0.0699], ["N", 0.1667, 0.3333, 0.0699], ["N", 0.3333, 0.6667, 0.0699], ["N", 0.3333, 0.1667, 0.0699], ["N", 0.5, 0.5, 0.0699], ["N", 0.6667, 0.8333, 0.0699], ["N", 0.5, 0.0, 0.0699], ["N", 0.6667, 0.3333, 0.0699], ["N", 0.8333, 0.6667, 0.0699], ["N", 0.8333, 0.1667, 0.0699], ["Ga", 0.0, 0.5, 0.1122], ["Ga", 0.1667, 0.8333, 0.1122], ["Ga", 0.0, 0.0, 0.1122], ["Ga", 0.1667, 0.3333, 0.1122], ["Ga", 0.3333, 0.6667, 0.1122], ["Ga", 0.3333, 0.1667, 0.1122], ["Ga", 0.5, 0.5, 0.1122], ["Ga", 0.6667, 0.8333, 0.1122], ["Ga", 0.5, 0.0, 0.1122], ["Ga", 0.6667, 0.3333, 0.1122], ["Ga", 0.8333, 0.6667, 0.1122], ["Ga", 0.8333, 0.1667, 0.1122], ["N", 0.1667, 0.6667, 0.1261], ["N", 0.3333, 1.0, 0.1261], ["N", 0.1667, 0.1667, 0.1261], ["N", 0.3333, 0.5, 0.1261], ["N", 0.5, 0.8333, 0.1261], ["N", 0.5, 0.3333, 0.1261], ["N", 0.6667, 0.6667, 0.1261], ["N", 0.8333, 1.0, 0.1261], ["N", 0.6667, 0.1667, 0.1261], ["N", 0.8333, 0.5, 0.1261], ["N", 0.0, 0.8333, 0.1261], ["N", 1.0, 0.3333, 0.1261], ["Ga", 0.1667, 0.6667, 0.1683], ["Ga", 0.3333, 1.0, 0.1683], ["Ga", 0.1667, 0.1667, 0.1683], ["Ga", 0.3333, 0.5, 0.1683], ["Ga", 0.5, 0.8333, 0.1683], ["Ga", 0.5, 0.3333, 0.1683], ["Ga", 0.6667, 0.6667, 0.1683], ["Ga", 0.8333, 1.0, 0.1683], ["Ga", 0.6667, 0.1667, 0.1683], ["Ga", 0.8333, 0.5, 0.1683], ["Ga", 0.0, 0.8333, 0.1683], ["Ga", 1.0, 0.3333, 0.1683], ["N", 0.0, 0.5, 0.1822], ["N", 0.1667, 0.8333, 0.1822], ["N", 0.0, 0.0, 0.1822], ["N", 0.1667, 0.3333, 0.1822], ["N", 0.3333, 0.6667, 0.1822], ["N", 0.3333, 0.1667, 0.1822], ["N", 0.5, 0.5, 0.1822], ["N", 0.6667, 0.8333, 0.1822], ["N", 0.5, 0.0, 0.1822], ["N", 0.6667, 0.3333, 0.1822], ["N", 0.8333, 0.6667, 0.1822], ["N", 0.8333, 0.1667, 0.1822], ["Ga", 0.0, 0.5, 0.2245], ["Ga", 0.1667, 0.8333, 0.2245], ["Ga", 0.0, 0.0, 0.2245], ["Ga", 0.1667, 0.3333, 0.2245], ["Ga", 0.3333, 0.6667, 0.2245], ["Ga", 0.3333, 0.1667, 0.2245], ["Ga", 0.5, 0.5, 0.2245], ["Ga", 0.6667, 0.8333, 0.2245], ["Ga", 0.5, 0.0, 0.2245], ["Ga", 0.6667, 0.3333, 0.2245], ["Ga", 0.8333, 0.6667, 0.2245], ["Ga", 0.8333, 0.1667, 0.2245], ["N", 0.1667, 0.6667, 0.2383], ["N", 0.3333, 1.0, 0.2383], ["N", 0.1667, 0.1667, 0.2383], ["N", 0.3333, 0.5, 0.2383], ["N", 0.5, 0.8333, 0.2383], ["N", 0.5, 0.3333, 0.2383], ["N", 0.6667, 0.6667, 0.2383], ["N", 0.8333, 1.0, 0.2383], ["N", 0.6667, 0.1667, 0.2383], ["N", 0.8333, 0.5, 0.2383], ["N", 0.0, 0.8333, 0.2383], ["N", 1.0, 0.3333, 0.2383], ["H", 0.3333, 1.0, 0.2603], ["H", 0.1667, 0.1667, 0.2603], ["H", 0.3333, 0.5, 0.2603], ["H", 0.5, 0.8333, 0.2603], ["H", 0.6667, 0.6667, 0.2603], ["H", 0.6667, 0.1667, 0.2603], ["H", 0.8333, 0.5, 0.2603], ["H", 0.0, 0.8333, 0.2603], ["H", 1.0, 0.3333, 0.2603], ["Hf", 0.3698, 0.5287, 0.6638], ["O", 0.8277, 0.9651, 0.7474], ["O", 0.9765, 0.2514, 0.766], ["O", 0.2202, 0.0877, 0.6952], ["Hf", 0.6666, 0.4761, 0.9346], ["O", 0.5903, 0.574, 0.7134], ["Pr", 0.8455, 0.0483, 0.799], ["Hf", 0.8376, 0.7744, 0.8861], ["Hf", 0.9201, 0.5371, 0.7219], ["O", 0.4274, 0.9587, 0.6477], ["O", 0.1626, 0.8287, 0.9604], ["O", 0.3062, 0.3864, 0.6961], ["O", 0.1986, 0.3595, 0.6445], ["O", 0.3703, 0.6582, 0.6957], ["O", 0.0627, 0.4939, 0.8597], ["O", 0.7226, 0.0762, 0.916], ["Hf", 0.7338, 0.2637, 0.6809], ["O", 0.5235, 0.9762, 0.8572], ["O", 0.021, 0.7569, 0.8046], ["O", 0.4824, 0.9735, 0.9617], ["O", 0.0064, 0.3358, 0.9135], ["O", 0.4239, 0.4003, 0.7523], ["O", 0.2303, 0.0733, 0.8556], ["O", 0.9988, 0.0324, 0.6479], ["O", 0.2355, 0.844, 0.8415], ["O", 0.502, 0.2241, 0.822], ["Hf", 0.0571, 0.6569, 0.8398], ["O", 0.5887, 0.827, 0.8124], ["Hf", 0.401, 0.8254, 0.8265], ["O", 0.8527, 0.1199, 0.8542], ["O", 0.8324, 0.6334, 0.9605], ["O", 0.3048, 0.917, 0.6975], ["O", 0.3102, 0.1571, 0.9611], ["Hf", 0.8493, 0.1496, 0.733], ["Hf", 0.1521, 0.971, 0.8188], ["O", 0.7494, 0.1967, 0.8133], ["Hf", 0.2687, 0.7547, 0.6754], ["O", 0.7779, 0.7404, 0.779], ["Hf", 0.3944, 0.0927, 0.6742], ["O", 0.0072, 0.0036, 0.9602], ["O", 0.1906, 0.1594, 0.9126], ["Hf", 0.6887, 0.9864, 0.8772], ["O", 0.3829, 0.4833, 0.8074], ["Hf", 0.2401, 0.4786, 0.8383], ["O", 0.2126, 0.6236, 0.8108], ["O", 0.8428, 0.4925, 0.9147], ["O", 0.5029, 0.8127, 0.9079], ["Hf", 0.8374, 0.5912, 0.7886], ["O", 0.6956, 0.8499, 0.9607], ["O", 0.6766, 0.7966, 0.8677], ["Hf", 0.0801, 0.4493, 0.7807], ["Hf", 0.1587, 0.2053, 0.6758], ["Hf", 0.3918, 0.543, 0.7313], ["O", 0.2772, 0.3676, 0.8647], ["Hf", 0.3664, 0.8399, 0.9334], ["O", 0.5231, 0.5345, 0.6431], ["Hf", 0.8153, 0.2872, 0.9244], ["O", 0.8344, 0.1969, 0.6478], ["O", 0.8179, 0.8546, 0.6937], ["O", 0.6667, 0.6239, 0.9058], ["O", 0.7094, 0.0762, 0.6962], ["O", 0.0007, 0.8193, 0.9151], ["Hf", 0.4944, 0.6506, 0.89], ["O", 0.6107, 0.2595, 0.6467], ["Hf", 0.3402, 0.3237, 0.9344], ["Hf", 0.579, 0.139, 0.7886], ["O", 0.2267, 0.5106, 0.7527], ["Hf", 0.8722, 0.3189, 0.8457], ["O", 0.2454, 0.1375, 0.7941], ["O", 0.8899, 0.3395, 0.7127], ["O", 0.3017, 0.6452, 0.6418], ["O", 0.5005, 0.33, 0.9112], ["O", 0.9794, 0.5384, 0.7642], ["Hf", 0.8397, 0.0097, 0.9418], ["O", 0.5118, 0.4652, 0.961], ["O", 0.3883, 0.6635, 0.8566], ["O", 0.5443, 0.7002, 0.7548], ["O", 0.6713, 0.8738, 0.6436], ["O", 0.8855, 0.4833, 0.8198], ["O", 0.199, 0.3547, 0.9611], ["O", 0.9272, 0.704, 0.8609], ["O", 0.9885, 0.9909, 0.8274], ["Pr", 0.0408, 0.8572, 0.689], ["O", 0.7416, 0.2655, 0.8804], ["Hf", 0.1701, 0.9941, 0.9342], ["O", 0.4225, 0.9506, 0.795], ["Hf", 0.5766, 0.6585, 0.7949], ["O", 0.3208, 0.9768, 0.9127], ["O", 0.6344, 0.508, 0.8041], ["Hf", 0.8111, 0.0051, 0.6707], ["O", 0.1727, 0.6627, 0.9162], ["O", 0.0537, 0.3267, 0.82], ["O", 0.3069, 0.1697, 0.6454], ["O", 0.133, 0.7949, 0.6467], ["O", 0.9179, 0.7289, 0.7282], ["Hf", 0.002, 0.655, 0.9352], ["Hf", 0.7531, 0.7643, 0.7337], ["O", 0.5424, 0.2136, 0.702], ["Pr", 0.0804, 0.1533, 0.8681], ["O", 0.6906, 0.1095, 0.7587], ["Hf", 0.1705, 0.4909, 0.9349], ["O", 0.7559, 0.4539, 0.6943], ["O", 0.0819, 0.6503, 0.6949], ["O", 0.986, 0.1494, 0.6974], ["O", 0.6909, 0.325, 0.9572], ["O", 0.5241, 0.2529, 0.7641], ["O", 0.745, 0.4912, 0.7504], ["O", 0.3186, 0.6671, 0.9606], ["Hf", 0.577, 0.3883, 0.7272], ["O", 0.8568, 0.1808, 0.9615], ["Hf", 0.4273, 0.316, 0.7942], ["Pr", 0.4543, 0.1486, 0.8713], ["O", 0.3448, 0.5005, 0.9159], ["O", 0.8801, 0.9705, 0.9003], ["O", 0.0151, 0.5014, 0.9606]]}, "definitions": "The barrier for holes is the channel's valence edge less the insulator's, and that for electrons is the insulator's conduction edge less the channel's. By our own rule, the glass's valence edge passes over one filled level for every 20 anions, which in oxides usually puts it 0.2 to 0.7 eV under the highest, and with nitrogen can put it further. Its conduction edge passes over up to as many empty levels that are spread over fewer than ten atoms.", "run_times": ["r²SCAN and HSE06 on the channel's crystal in our DFT code (4 atoms): 11 s on 16 vCPUs (Intel Xeon).", "melt, quench and vibrations of the glass with PET-MAD, 6 runs (106 atoms): 1,609 to 2,094 s each on 4 vCPUs (AMD EPYC).", "r²SCAN relaxation of the glass in our DFT code, 6 runs (106 atoms): 144 to 896 s each on 16 vCPUs (AMD EPYC, Intel Xeon).", "levels of the glass in our DFT code, once with HSE06 and twice with dielectric-dependent PBE0, 6 runs (106 atoms): 739 to 2,829 s each on 16 vCPUs (Intel Xeon).", "melt and quench of the insulator on the channel with PET-MAD, 10 runs (283 atoms): 890 to 1,595 s each on 16 vCPUs (AMD EPYC, Intel Xeon).", "r²SCAN relaxation of the stack in our DFT code, 10 runs (373 atoms): 545 to 998 s each on 16 vCPUs (Intel Xeon)."]}